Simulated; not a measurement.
{"series": "The ions of CoHₙCl, in the gas", "what_changes": "the number of H ligands, n", "about": "These values are gathered from the members' own records, and the series may have further members that aren't given here. A pair of members is compared in the methods that have both. The methods disagree on it if two put it in opposite orders, each by more than any stated margin, and it's otherwise too close to tell if one is within that margin. Signs are counted likewise. A percentage is null where the mean size is within the margin. Agreement between methods doesn't show that they're right.", "quantities": [{"quantity": "the vertical ionisation energy, in eV", "methods_and_checks": ["Single points in PySCF, in a triple-zeta basis with diffuse functions (quadruple zeta for CCSD(T)), on ωB97X-D3(BJ) structures, with a shared spin–orbit shift and, unless the value is vertical, zero-point energy. A member may never have been made. The check that follows covers only the members that are marked as within it. On 24 measured vertical ionisation energies of transition metals' compounds (d⁰ and d¹⁰ halides and oxides, metallocenes and two carbonyls), ωB97M-V is off by a mean of 0.22 eV (2.3%), which passes the limit of 5% that was set beforehand, as do its trends."], "members": [{"member": "CoCl", "note": "The lowest state of CoCl⁺ at the neutral's structure differs from the neutral's by more than one electron's orbital, so a spectrum's first strong band may be another's. In the reference determinant of CCSD(T), CoCl is a mixture of spins (⟨S²⟩ is 2.62, against 2.00 for a pure triplet), which makes CCSD(T) and B2GP-PLYP-D3(BJ) less sure. Its own record has more doubts.", "ωB97M-V": 8.77, "PBE0-D3(BJ)": 8.61, "r²SCAN-D4": 8.72, "B2GP-PLYP-D3(BJ)": 8.27, "CCSD(T)": 8.57}, {"member": "CoHCl", "ωB97M-V": 10.85, "PBE0-D3(BJ)": 10.58, "r²SCAN-D4": 10.14, "B2GP-PLYP-D3(BJ)": 10.82, "CCSD(T)": 10.78}, {"member": "CoH2Cl", "note": "The methods disagree on the spin of CoH2Cl: the quintet is lower in PBE0-D3(BJ), by up to 0.13 eV. The relaxed CoH2Cl is taken as the singlet in every method. The double hybrid lies 0.68 eV outside the other functionals' range for this value. Either side may be wrong, as where one determinant describes a species badly. Its own record has more doubts.", "ωB97M-V": 9.6, "PBE0-D3(BJ)": 9.33, "r²SCAN-D4": 9.23, "B2GP-PLYP-D3(BJ)": 10.28, "CCSD(T)": 9.61}], "agreement": {"margin": 0.05, "all methods": {"on_each_member's_sign": {"agree": 3, "disagree": 0}, "on_each_pair's_order": {"agree": 3, "disagree": 0}}, "PBE0-D3(BJ) against ωB97M-V": {"on_each_member's_sign": {"agree": 3, "disagree": 0}, "on_each_pair's_order": {"agree": 3, "disagree": 0}, "mean_difference": -0.233, "mean_absolute_difference_as_percent_of_the_mean_size": 2.4, "mean_absolute_difference_in_changes_between_members_as_percent_of_their_mean_size": 5.3}, "r²SCAN-D4 against ωB97M-V": {"on_each_member's_sign": {"agree": 3, "disagree": 0}, "on_each_pair's_order": {"agree": 3, "disagree": 0}, "mean_difference": -0.377, "mean_absolute_difference_as_percent_of_the_mean_size": 3.9, "mean_absolute_difference_in_changes_between_members_as_percent_of_their_mean_size": 31.7}, "B2GP-PLYP-D3(BJ) against ωB97M-V": {"on_each_member's_sign": {"agree": 3, "disagree": 0}, "on_each_pair's_order": {"agree": 3, "disagree": 0}, "mean_difference": 0.05, "mean_absolute_difference_as_percent_of_the_mean_size": 4.1, "mean_absolute_difference_in_changes_between_members_as_percent_of_their_mean_size": 56.7}, "CCSD(T) against ωB97M-V": {"on_each_member's_sign": {"agree": 3, "disagree": 0}, "on_each_pair's_order": {"agree": 3, "disagree": 0}, "mean_difference": -0.0867, "mean_absolute_difference_as_percent_of_the_mean_size": 1.0, "mean_absolute_difference_in_changes_between_members_as_percent_of_their_mean_size": 10.1}}}, {"quantity": "the adiabatic ionisation energy, in eV", "methods_and_checks": ["Single points in PySCF, in a triple-zeta basis with diffuse functions (quadruple zeta for CCSD(T)), on ωB97X-D3(BJ) structures, with a shared spin–orbit shift and, unless the value is vertical, zero-point energy. A member may never have been made. Each ion has the lowest form that any start reached. Other isomers weren't searched for, and may lie lower. The check that follows covers only the members that are marked as within it. On 23 measured adiabatic ionisation energies of transition metals' compounds (small oxides, carbonyls, Cp compounds and three monofluorides), ωB97M-V is off by a mean of 0.22 eV (2.9%), which passes the limit of 5% that was set beforehand, as do its trends."], "members": [{"member": "CoCl", "note": "In the reference determinant of CCSD(T), CoCl is a mixture of spins (⟨S²⟩ is 2.62, against 2.00 for a pure triplet), which makes CCSD(T) and B2GP-PLYP-D3(BJ) less sure. In B2GP-PLYP-D3(BJ), CoCl slid away from the electronic state that it started in.", "ωB97M-V": 8.75, "PBE0-D3(BJ)": 8.59, "r²SCAN-D4": 8.7, "B2GP-PLYP-D3(BJ)": 8.26, "CCSD(T)": 8.55}, {"member": "CoHCl", "note": "CoHCl⁺ has 1 stretched or broken Co–H bond (2.92 Å) and 1 new Cl–H contact at a bonding distance (1.29 Å). So this value isn't comparable with an intact ion's.", "ωB97M-V": 8.47, "PBE0-D3(BJ)": 8.6, "r²SCAN-D4": 8.8, "B2GP-PLYP-D3(BJ)": 8.31, "CCSD(T)": 8.7}, {"member": "CoH2Cl", "note": "CoH2Cl⁺ has 1 new H–H contact at a bonding distance (0.78 Å). So this value isn't comparable with an intact ion's. The methods disagree on the spin of CoH2Cl: the quintet is lower in PBE0-D3(BJ), by up to 0.13 eV. The relaxed CoH2Cl is taken as the singlet in every method. CCSD(T) is unsure, since its triples move it by 0.70 eV for this value. Its own record has more doubts.", "ωB97M-V": 6.92, "PBE0-D3(BJ)": 6.68, "r²SCAN-D4": 7.25, "B2GP-PLYP-D3(BJ)": 7.14, "CCSD(T)": 7.25}], "agreement": {"margin": 0.05, "all methods": {"on_each_member's_sign": {"agree": 3, "disagree": 0}, "on_each_pair's_order": {"agree": 2, "disagree": 1}}, "PBE0-D3(BJ) against ωB97M-V": {"on_each_member's_sign": {"agree": 3, "disagree": 0}, "on_each_pair's_order": {"agree": 2, "disagree": 0, "too_close_to_tell": 1}, "mean_difference": -0.09, "mean_absolute_difference_as_percent_of_the_mean_size": 2.2, "mean_absolute_difference_in_changes_between_members_as_percent_of_their_mean_size": 20.2}, "r²SCAN-D4 against ωB97M-V": {"on_each_member's_sign": {"agree": 3, "disagree": 0}, "on_each_pair's_order": {"agree": 2, "disagree": 1}, "mean_difference": 0.203, "mean_absolute_difference_as_percent_of_the_mean_size": 2.9, "mean_absolute_difference_in_changes_between_members_as_percent_of_their_mean_size": 20.8}, "B2GP-PLYP-D3(BJ) against ωB97M-V": {"on_each_member's_sign": {"agree": 3, "disagree": 0}, "on_each_pair's_order": {"agree": 2, "disagree": 0, "too_close_to_tell": 1}, "mean_difference": -0.143, "mean_absolute_difference_as_percent_of_the_mean_size": 3.6, "mean_absolute_difference_in_changes_between_members_as_percent_of_their_mean_size": 38.8}, "CCSD(T) against ωB97M-V": {"on_each_member's_sign": {"agree": 3, "disagree": 0}, "on_each_pair's_order": {"agree": 2, "disagree": 1}, "mean_difference": 0.12, "mean_absolute_difference_as_percent_of_the_mean_size": 3.1, "mean_absolute_difference_in_changes_between_members_as_percent_of_their_mean_size": 29.0}}}, {"quantity": "the adiabatic electron affinity, in eV", "methods_and_checks": ["Single points in PySCF, in a triple-zeta basis with diffuse functions (quadruple zeta for CCSD(T)), on ωB97X-D3(BJ) structures, with a shared spin–orbit shift and, unless the value is vertical, zero-point energy. A member may never have been made. Each ion has the lowest form that any start reached. Other isomers weren't searched for, and may lie lower. The check that follows covers only the members that are marked as within it. On 36 measured adiabatic electron affinities of transition metals' compounds (mostly oxides and carbonyls, with only two halides), ωB97M-V is off by a mean of 0.20 eV (9.8%), which passes the limit of 12% that was set beforehand, as do its trends."], "members": [{"member": "CoCl", "note": "In the reference determinant of CCSD(T), CoCl is a mixture of spins (⟨S²⟩ is 2.62, against 2.00 for a pure triplet), which makes CCSD(T) and B2GP-PLYP-D3(BJ) less sure. In B2GP-PLYP-D3(BJ), CoCl slid away from the electronic state that it started in.", "ωB97M-V": 1.36, "PBE0-D3(BJ)": 1.46, "r²SCAN-D4": 1.57, "B2GP-PLYP-D3(BJ)": 1.7, "CCSD(T)": 1.58}, {"member": "CoHCl", "ωB97M-V": 2.09, "PBE0-D3(BJ)": 1.96, "r²SCAN-D4": 2.21, "B2GP-PLYP-D3(BJ)": 2.23, "CCSD(T)": 2.01}, {"member": "CoH2Cl", "note": "The methods disagree on the spin of CoH2Cl: the quintet is lower in PBE0-D3(BJ), by up to 0.13 eV. The relaxed CoH2Cl is taken as the singlet in every method. ωB97M-V is 0.38 eV from CCSD(T) for this value, so the main value is unsure. Its own record has more doubts.", "ωB97M-V": 3.43, "PBE0-D3(BJ)": 3.53, "r²SCAN-D4": 3.08, "B2GP-PLYP-D3(BJ)": 3.01, "CCSD(T)": 3.05}], "agreement": {"margin": 0.05, "all methods": {"on_each_member's_sign": {"agree": 3, "disagree": 0}, "on_each_pair's_order": {"agree": 3, "disagree": 0}}, "PBE0-D3(BJ) against ωB97M-V": {"on_each_member's_sign": {"agree": 3, "disagree": 0}, "on_each_pair's_order": {"agree": 3, "disagree": 0}, "mean_difference": 0.0233, "mean_absolute_difference_as_percent_of_the_mean_size": 4.8, "mean_absolute_difference_in_changes_between_members_as_percent_of_their_mean_size": 11.1}, "r²SCAN-D4 against ωB97M-V": {"on_each_member's_sign": {"agree": 3, "disagree": 0}, "on_each_pair's_order": {"agree": 3, "disagree": 0}, "mean_difference": -0.00667, "mean_absolute_difference_as_percent_of_the_mean_size": 9.9, "mean_absolute_difference_in_changes_between_members_as_percent_of_their_mean_size": 27.1}, "B2GP-PLYP-D3(BJ) against ωB97M-V": {"on_each_member's_sign": {"agree": 3, "disagree": 0}, "on_each_pair's_order": {"agree": 3, "disagree": 0}, "mean_difference": 0.02, "mean_absolute_difference_as_percent_of_the_mean_size": 13.1, "mean_absolute_difference_in_changes_between_members_as_percent_of_their_mean_size": 36.7}, "CCSD(T) against ωB97M-V": {"on_each_member's_sign": {"agree": 3, "disagree": 0}, "on_each_pair's_order": {"agree": 3, "disagree": 0}, "mean_difference": -0.08, "mean_absolute_difference_as_percent_of_the_mean_size": 9.9, "mean_absolute_difference_in_changes_between_members_as_percent_of_their_mean_size": 29.0}}}, {"quantity": "the peak of the total cross section for ionisation by electrons, in Å²", "methods_and_checks": ["The binary-encounter-Bethe (BEB) model, on PySCF's Hartree–Fock orbitals with its threshold moved to DFT's ionisation energy, or on G₀W₀'s levels from ωB97X-D3(BJ). Both have core potentials beyond Ne. On 1 measured peak cross section of a transition metal's compound, BEB on Hartree–Fock's levels is off by 0.30 Å² (2.0%), but that is too few to judge."], "members": [{"member": "CoCl", "note": "Hartree–Fock settled in another electronic state than DFT's, so the sum on its levels is rougher than usual. In the reference determinant of CCSD(T), CoCl is a mixture of spins (⟨S²⟩ is 2.62, against 2.00 for a pure triplet), which makes CCSD(T) and B2GP-PLYP-D3(BJ) less sure. Its own record has more doubts.", "BEB on Hartree–Fock's levels": 6.58, "BEB on G₀W₀'s levels": 7.6}, {"member": "CoHCl", "BEB on Hartree–Fock's levels": 7.04, "BEB on G₀W₀'s levels": 7.24}, {"member": "CoH2Cl", "note": "The methods disagree on the spin of CoH2Cl: the quintet is lower in PBE0-D3(BJ), by up to 0.13 eV. The relaxed CoH2Cl is taken as the singlet in every method. One start of CoH2Cl rearranged or fell apart, and ended 2.0 eV lower in the search's def2-SVP. The values are for the intact form.", "BEB on Hartree–Fock's levels": 7.56, "BEB on G₀W₀'s levels": 7.82}], "agreement": {"BEB on G₀W₀'s levels against BEB on Hartree–Fock's levels": {"on_each_member's_sign": {"agree": 3, "disagree": 0}, "on_each_pair's_order": {"agree": 2, "disagree": 1}, "mean_difference": 0.493, "mean_absolute_difference_as_percent_of_the_mean_size": 7.0, "mean_absolute_difference_in_changes_between_members_as_percent_of_their_mean_size": 83.7}}}, {"quantity": "the mean static electronic polarisability, in Å³", "methods_and_checks": ["ωB97M-V without its VV10 term, in PySCF, with all electrons in x2c-TZVPPall and diffuse functions. The polarisability is the electronic part alone, from the dipole in small static fields. The check that follows covers only the members that are marked as within it. On 16 measured polarisabilities (of hydrides, halides, three metallocenes and OsO4), ωB97M-V is off by a mean of 0.31 Å³ (3.6%), which passes the limit of 6% that was set beforehand, as do its trends."], "members": [{"member": "CoCl", "note": "In the reference determinant of CCSD(T), CoCl is a mixture of spins (⟨S²⟩ is 2.62, against 2.00 for a pure triplet), which makes CCSD(T) and B2GP-PLYP-D3(BJ) less sure. In B2GP-PLYP-D3(BJ), CoCl slid away from the electronic state that it started in.", "ωB97M-V": 7.02}, {"member": "CoHCl", "ωB97M-V": 6.5}, {"member": "CoH2Cl", "note": "The methods disagree on the spin of CoH2Cl: the quintet is lower in PBE0-D3(BJ), by up to 0.13 eV. The relaxed CoH2Cl is taken as the singlet in every method. One start of CoH2Cl rearranged or fell apart, and ended 2.0 eV lower in the search's def2-SVP. The values are for the intact form.", "ωB97M-V": 6.74}]}]}